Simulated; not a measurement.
{"formula": "TiTa3Mo4", "space_group": "P4/mmm", "property": "Bader charges", "method": {"name": "r²SCAN, with Bader's analysis of the density", "program": "our DFT code", "known_error": "In our tests on over 100 crystals, our DFT code's and VASP's mean charges of an element differed by 0.01 e in the median, and by about 0.3 e at most, in perchlorates, where our DFT code's match a calculation with all the electrons."}, "notes": ["Sites are numbered by element in the order of the structure's list, and are given only where an element's atoms differ by 0.05 e or more.", "A Bader charge is not an oxidation state: in a salt it's usually smaller, and in an alloy it also counts how the atoms share the space.", "Our own script averages the atoms' charges, and gives any maximum of the density on a bond between two like atoms of a non-metal or metalloid to those atoms.", "Electrons between the atoms, as in an electride, count as an atom's unless the density has a maximum there.", "The values leave out spin–orbit coupling."], "structure": {"cell": {"a": 4.526, "c": 6.409}, "sites": [["Ti", "1a", 0, 0, 0], ["Ta", "1b", 0, 0, 0.5], ["Ta", "1c", 0.5, 0.5, 0], ["Ta", "1d", 0.5, 0.5, 0.5], ["Mo", "4i", 0, 0.5, 0.2498]], "relaxed_in": "r²SCAN", "starting_structure": "a calculated one from the Alexandria database"}, "values": {"mean_charges_e": {"Ti": 1.19, "Ta": 0.48, "Mo": -0.66}, "charges_of_unlike_sites_e": {"Ta1": 0.49, "Ta2": 0.39, "Ta3": 0.56}, "mean_basin_volumes_Å3": {"Ti": 10.2, "Ta": 15.8, "Mo": 18.4}}, "ground_state": {"method": "r²SCAN", "program": "our DFT code", "energy_above_hull_meV_per_atom": 34, "magnetic_order": "none"}, "run_times": {"this_property": ["Our DFT code, r²SCAN single point with Bader charges (8 atoms, 640 k-points): 38 s on 4 vCPUs (AMD EPYC)."]}}